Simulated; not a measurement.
{"material": "Ni₂In₃ on F-terminated diamond(111)", "family": "contacts to diamond", "design": {"semiconductor": "diamond", "face": "(111)", "contact": "Ni2In3", "termination": "F"}, "name": "Ni₂In₃ on F-terminated diamond(111)", "semiconductor": "diamond", "semiconductor_face": "(111)", "contact": "Ni2In3", "contact_structure": "relaxed from COD 1538148", "contact_space_group": "P-3m1", "spin": "none, so any magnetic order is left out", "terminating_element": "F", "segregated_element": null, "method": "Periodic cells of alternating semiconductor and contact, each with two interfaces and its own orientation of the contact, which takes the strain. The learned potential PET-MAD chose each cell's endings and arrangement. Our DFT code then relaxed all but the semiconductor's middle in r²SCAN (PAW, 480 eV). A barrier joins r²SCAN's Fermi level to the bulk's HSE06 band edges through the electrostatic potential in that middle, with spin–orbit coupling in the valence edge. It and the interface energy are means of the cell's two interfaces. The interface energy is against the bulk semiconductor and the strained contact, whose strain energy is the learned potential's, at the chemical potentials given, which are in the middle of any range that is left free, and against the pure element for any added atoms. That with no reservoir has each cell at the potentials that favour it least, of those that the two crystals allow. A relaxation has settled once its forces are under 0.12 eV/Å and the next step promises under 0.03 eV, or once they are under 0.35 eV/Å and two steps have gained under 0.03 eV.", "check_against_measurements": {"summary": "This method failed its comparison with measurements on such contacts. Against published hole barriers of 38 contacts on bare or terminated diamond, it was 0.62 eV off (root mean square), and 0.31 eV too high on average. The difference between two contacts or terminations was 0.66 eV off, which ties with the 0.67 eV of predicting none. Compounds and interface energies are unchecked. That comparison came before terminated faces were made to keep their order, and a rerun of most of those cases was no better. The calculated gap is 5.30 eV, against a measured 5.47 (as quoted by Baumann and Nemanich, Journal of Applied Physics 83, 2072, 1998). So these values are this method's, and aren't known to be a real contact's.", "properties": {}}, "notes": ["the interface energy includes the added atoms' binding, against their own gas or crystal, so it can be negative", "every interface is clean and at 0 K; the search lets the outer 3 to 4 Å of each crystal mix, which for a reactive metal can take up most or all of the contact, as that may be only 11 Å thick", "the search is short and can miss the lowest arrangement, and the barriers have no image lowering or band bending", "the k-mesh is shifted to leave out the zone's centre, so states at a band's very edge aren't sampled; a negative barrier means that the Fermi level lies in the band, and its size is rough", "VASP supplied the band edges' small steps from the k-mesh to the true extrema, and the spin–orbit shift", "each face has one terminating atom for each of its outer atoms, and the search favoured arrangements that keep that layer on it under the contact"], "caution": "Some of these results are doubtful; see the notes after them.", "electron_barrier_eV": 0.71, "hole_barrier_eV": 4.58, "hse06_band_gap_eV": 5.3, "interface_energy_J_per_m2": -4.68, "interface_energy_with_no_reservoir_J_per_m2": -4.58, "values_are": "means over the cells", "cells_without_a_result": 0, "barrier_standard_error_eV": 0.13, "barrier_standard_error_is": "from the 0.23 eV by which such a contact's cells usually scatter", "chemical_potentials_against_the_elements_eV": {"C": 0.0, "Ni": -0.28, "In": -0.19}, "cells": [{"contact_face": "(10-10)", "contact_strains_percent": [-0.6, -4.7], "area_angstrom2": 22.0, "formula": "C80F8In11Ni6", "electron_barrier_eV": 0.58, "hole_barrier_eV": 4.72, "interface_energy_J_per_m2": -4.8, "k_mesh": [6, 6, 1], "largest_force_eV_per_angstrom": 0.53, "relaxation_settled": false, "thickest_mixed_layer_angstrom": 0.0, "contact_atoms": 17, "contact_atoms_over_3.6_angstrom_from_the_semiconductors": 17, "structure_from_the_learned_potential": {"lattice_angstrom": [[0.0, 4.361, 0.0], [-5.035, 0.0, 0.0], [-1.182, -0.594, 39.306]], "species": ["In", "Ni", "In", "In", "F", "F", "F", "F", "C", "C", "C", "C", "C", "C", "C", "C", "C", "C", "C", "C", "C", "C", "C", "C", "C", "C", "C", "C", "C", "C", "C", "C", "C", "C", "C", "C", "C", "C", "C", "C", "C", "C", "C", "C", "C", "C", "C", "C", "C", "C", "C", "C", "C", "C", "C", "C", "C", "C", "C", "C", "C", "C", "C", "C", "C", "C", "C", "C", "C", "C", "C", "C", "C", "C", "C", "C", "C", "C", "C", "C", "C", "C", "C", "C", "C", "C", "C", "C", "F", "F", "F", "F", "In", "In", "Ni", "In", "In", "Ni", "Ni", "In", "In", "In", "Ni", "Ni", "In"], "cartesian_positions_angstrom": [[-3.642, 2.828, -16.856], [-4.435, 0.649, -15.488], [-1.945, 0.648, -15.147], [-4.844, 2.827, -14.139], [-1.264, 2.177, -11.9], [-3.762, 2.173, -11.901], [-5.03, 0.01, -11.896], [-2.518, -0.01, -11.905], [-2.52, 0.003, -10.518], [-1.261, 2.187, -10.508], [-0.002, 0.003, -10.503], [-3.777, 2.185, -10.505], [-3.778, 0.731, -10.02], [-1.262, 0.732, -10.024], [-2.519, 2.915, -10.018], [-5.037, 2.91, -10.019], [-3.778, 0.729, -8.472], [-1.258, 0.727, -8.474], [-5.037, 2.909, -8.468], [-2.515, 2.912, -8.468], [-3.778, 3.636, -7.956], [-2.517, 1.456, -7.959], [-1.257, 3.637, -7.956], [-5.037, 1.454, -7.955], [-1.261, 3.633, -6.412], [-2.518, 1.453, -6.417], [-3.774, 3.636, -6.414], [-5.033, 1.455, -6.416], [-2.518, 0.003, -5.902], [-3.775, 2.183, -5.904], [-1.257, 2.176, -5.904], [-5.034, 0.0, -5.905], [-2.518, 0.002, -4.363], [-1.253, 2.182, -4.366], [-3.772, 2.182, -4.366], [-5.034, 4.364, -4.367], [-3.778, 0.732, -3.851], [0.006, 2.91, -3.855], [-1.256, 0.728, -3.851], [-2.512, 2.906, -3.853], [-3.777, 0.727, -2.313], [0.0, 2.907, -2.313], [-1.259, 0.727, -2.313], [-2.518, 2.907, -2.313], [-2.518, 1.454, -1.799], [-3.777, 3.634, -1.799], [0.0, 1.454, -1.799], [-1.259, 3.634, -1.799], [-2.518, 1.454, -0.257], [-3.777, 3.634, -0.257], [0.0, 1.454, -0.257], [-1.259, 3.634, -0.257], [-1.259, 2.18, 0.257], [-2.518, 4.361, 0.257], [-3.777, 2.18, 0.257], [0.0, 4.361, 0.257], [-1.259, 2.18, 1.799], [-2.518, 4.361, 1.799], [-3.777, 2.18, 1.799], [0.0, 4.361, 1.799], [0.0, 2.907, 2.313], [-1.259, 0.727, 2.313], [-2.518, 2.907, 2.313], [-3.777, 0.727, 2.313], [0.004, 2.907, 3.852], [-1.258, 0.73, 3.855], [-2.517, 2.909, 3.851], [-3.773, 0.726, 3.855], [-1.256, 3.633, 4.362], [0.004, 1.455, 4.362], [-3.774, 3.633, 4.364], [-2.518, 1.457, 4.368], [-1.263, 3.639, 5.908], [-5.042, 1.45, 5.904], [-3.773, 3.631, 5.902], [-2.52, 1.46, 5.907], [0.007, -0.004, 6.42], [-1.26, 2.183, 6.416], [-3.782, 2.18, 6.417], [-2.52, 0.008, 6.417], [-2.517, 0.006, 7.964], [-1.261, 2.186, 7.964], [-3.777, 2.186, 7.967], [-0.001, 0.007, 7.966], [-3.776, 0.733, 8.45], [-0.002, 2.914, 8.45], [-2.518, 2.914, 8.455], [-1.259, 0.733, 8.461], [-1.25, 0.738, 9.845], [-3.77, 0.722, 9.843], [-0.009, 2.921, 9.851], [-2.512, 2.912, 9.85], [-3.9, 2.241, 12.074], [-1.762, 0.058, 13.091], [-4.306, 0.061, 13.423], [-0.07, 2.239, 14.788], [-3.157, 0.055, 15.917], [-0.634, 0.058, 16.052], [-4.265, 2.238, 17.33], [-1.741, 2.236, 17.352], [0.07, 0.056, 18.619], [-3.152, 2.235, 19.888], [-0.627, 2.237, 19.912], [-4.26, 0.055, 21.185], [-1.739, 0.054, 21.327]]}, "structure_relaxed_in_r2scan": {"lattice_angstrom": [[0.0, 4.361, 0.0], [-5.035, 0.0, 0.0], [-1.168, -0.588, 41.169]], "species": ["In", "Ni", "In", "In", "F", "F", "F", "F", "C", "C", "C", "C", "C", "C", "C", "C", "C", "C", "C", "C", "C", "C", "C", "C", "C", "C", "C", "C", "C", "C", "C", "C", "C", "C", "C", "C", "C", "C", "C", "C", "C", "C", "C", "C", "C", "C", "C", "C", "C", "C", "C", "C", "C", "C", "C", "C", "C", "C", "C", "C", "C", "C", "C", "C", "C", "C", "C", "C", "C", "C", "C", "C", "C", "C", "C", "C", "C", "C", "C", "C", "C", "C", "C", "C", "C", "C", "C", "C", "F", "F", "F", "F", "In", "In", "Ni", "In", "In", "Ni", "Ni", "In", "In", "In", "Ni", "Ni", "In"], "cartesian_positions_angstrom": [[-3.693, 2.823, -17.832], [-4.493, 0.642, -16.482], [-2.019, 0.642, -16.1], [-4.949, 2.822, -15.176], [-1.268, 2.178, -11.902], [-3.779, 2.169, -11.908], [-5.048, 0.008, -11.897], [-2.511, 0.004, -11.895], [-2.518, -0.003, -10.541], [-1.257, 2.176, -10.549], [-0.001, 0.002, -10.546], [-3.778, 2.172, -10.554], [-3.778, 0.723, -10.039], [-1.259, 0.725, -10.04], [-2.519, 2.899, -10.044], [-5.034, 2.908, -10.043], [-3.781, 0.728, -8.49], [-1.263, 0.727, -8.491], [-5.038, 2.908, -8.489], [-2.522, 2.905, -8.493], [-3.777, 3.635, -7.976], [-2.522, 1.452, -7.975], [-1.265, 3.634, -7.979], [-5.04, 1.453, -7.973], [-1.26, 3.636, -6.435], [-2.521, 1.45, -6.432], [-3.784, 3.634, -6.433], [-5.039, 1.459, -6.43], [-2.523, -0.004, -5.914], [-3.778, 2.181, -5.916], [-1.265, 2.182, -5.916], [-5.039, 0.004, -5.915], [-2.521, 0.0, -4.369], [-1.26, 2.18, -4.373], [-3.776, 2.184, -4.372], [-5.038, 4.36, -4.372], [-3.781, 0.73, -3.856], [-0.002, 2.906, -3.855], [-1.26, 0.727, -3.854], [-2.516, 2.907, -3.853], [-3.777, 0.727, -2.313], [0.0, 2.907, -2.313], [-1.259, 0.727, -2.313], [-2.518, 2.907, -2.313], [-2.518, 1.454, -1.799], [-3.777, 3.634, -1.799], [0.0, 1.454, -1.799], [-1.259, 3.634, -1.799], [-2.518, 1.454, -0.257], [-3.777, 3.634, -0.257], [0.0, 1.454, -0.257], [-1.259, 3.634, -0.257], [-1.259, 2.18, 0.257], [-2.518, 4.361, 0.257], [-3.777, 2.18, 0.257], [0.0, 4.361, 0.257], [-1.259, 2.18, 1.799], [-2.518, 4.361, 1.799], [-3.777, 2.18, 1.799], [0.0, 4.361, 1.799], [0.0, 2.907, 2.313], [-1.259, 0.727, 2.313], [-2.518, 2.907, 2.313], [-3.777, 0.727, 2.313], [-0.004, 2.904, 3.854], [-1.258, 0.728, 3.852], [-2.515, 2.907, 3.856], [-3.775, 0.728, 3.857], [-1.258, 3.639, 4.374], [-0.001, 1.451, 4.37], [-3.779, 3.632, 4.373], [-2.514, 1.452, 4.373], [-1.26, 3.638, 5.913], [-5.04, 1.452, 5.911], [-3.775, 3.632, 5.919], [-2.515, 1.452, 5.915], [-0.0, -0.0, 6.431], [-1.258, 2.185, 6.428], [-3.778, 2.174, 6.43], [-2.516, 0.0, 6.434], [-2.518, 0.003, 7.982], [-1.261, 2.173, 7.976], [-3.773, 2.18, 7.981], [0.005, -0.003, 7.981], [-3.776, 0.727, 8.487], [-0.002, 2.902, 8.481], [-2.514, 2.909, 8.482], [-1.256, 0.722, 8.487], [-1.254, 0.716, 9.846], [-3.782, 0.733, 9.844], [-0.004, 2.897, 9.843], [-2.522, 2.916, 9.843], [-3.791, 2.236, 13.032], [-1.698, 0.056, 13.953], [-4.26, 0.055, 14.32], [-0.035, 2.236, 15.672], [-3.137, 0.055, 16.762], [-0.613, 0.055, 16.978], [-4.265, 2.235, 18.245], [-1.742, 2.235, 18.211], [0.071, 0.055, 19.502], [-3.151, 2.235, 20.798], [-0.626, 2.235, 20.761], [-4.282, 0.055, 22.022], [-1.757, 0.055, 22.251]]}}, {"contact_face": "(0001)", "contact_strains_percent": [-0.6, -0.6], "area_angstrom2": 32.9, "formula": "C120F12In20Ni12", "electron_barrier_eV": 0.71, "hole_barrier_eV": 4.59, "interface_energy_J_per_m2": -4.58, "k_mesh": [6, 4, 1], "largest_force_eV_per_angstrom": 0.117, "relaxation_settled": true, "thickest_mixed_layer_angstrom": 0.0, "contact_atoms": 32, "contact_atoms_over_3.6_angstrom_from_the_semiconductors": 32, "structure_from_the_learned_potential": {"lattice_angstrom": [[0.0, 4.361, 0.0], [-7.553, 0.0, 0.0], [1.239, 0.709, 42.548]], "species": ["In", "In", "Ni", "Ni", "In", "In", "F", "F", "F", "F", "F", "F", "C", "C", "C", "C", "C", "C", "C", "C", "C", "C", "C", "C", "C", "C", "C", "C", "C", "C", "C", "C", "C", "C", "C", "C", "C", "C", "C", "C", "C", "C", "C", "C", "C", "C", "C", "C", "C", "C", "C", "C", "C", "C", "C", "C", "C", "C", "C", "C", "C", "C", "C", "C", "C", "C", "C", "C", "C", "C", "C", "C", "C", "C", "C", "C", "C", "C", "C", "C", "C", "C", "C", "C", "C", "C", "C", "C", "C", "C", "C", "C", "C", "C", "C", "C", "C", "C", "C", "C", "C", "C", "C", "C", "C", "C", "C", "C", "C", "C", "C", "C", "C", "C", "C", "C", "C", "C", "C", "C", "C", "C", "C", "C", "C", "C", "C", "C", "C", "C", "C", "C", "F", "F", "F", "F", "F", "F", "In", "In", "Ni", "Ni", "In", "In", "In", "In", "Ni", "Ni", "In", "In", "Ni", "Ni", "In", "In", "In", "In", "Ni", "Ni", "In", "In", "Ni", "Ni", "In", "In"], "cartesian_positions_angstrom": [[-5.022, 0.024, -16.154], [-1.246, 2.205, -16.154], [-2.503, 0.024, -15.263], [-6.28, 2.205, -15.263], [-3.764, 2.205, -14.447], [-7.54, 0.025, -14.446], [-2.517, 0.002, -11.892], [-1.258, 2.185, -11.898], [-3.772, 2.185, -11.899], [-7.561, 4.361, -11.894], [-5.038, -0.006, -11.902], [-6.296, 2.179, -11.894], [-2.52, 0.001, -10.508], [-1.26, 2.182, -10.515], [-5.041, 0.001, -10.518], [-6.294, 2.177, -10.511], [-0.004, -0.004, -10.497], [-3.775, 2.183, -10.501], [-5.035, 2.908, -10.018], [-2.518, 2.908, -10.013], [0.001, 2.904, -10.013], [-3.782, 0.729, -10.016], [-6.3, 0.725, -10.016], [-1.26, 0.728, -10.017], [-6.293, 0.722, -8.468], [-3.778, 0.724, -8.464], [-5.035, 2.909, -8.468], [-2.517, 2.902, -8.467], [-1.257, 0.724, -8.466], [-7.553, 2.908, -8.464], [-5.036, 1.455, -7.95], [-7.55, 1.452, -7.953], [-3.776, 3.629, -7.951], [-1.26, 3.63, -7.953], [-2.517, 1.452, -7.949], [-6.292, 3.636, -7.951], [-5.034, 1.451, -6.41], [-3.777, 3.633, -6.413], [0.001, 1.449, -6.413], [-1.26, 3.632, -6.414], [-6.292, 3.632, -6.412], [-2.518, 1.451, -6.406], [-5.033, -0.003, -5.902], [-3.777, 2.182, -5.9], [-7.554, 4.356, -5.902], [-1.255, 2.179, -5.902], [-2.517, 4.358, -5.899], [-6.294, 2.178, -5.9], [-5.036, 4.359, -4.363], [-1.258, 2.179, -4.362], [-3.777, 2.18, -4.363], [-6.296, 2.182, -4.363], [-7.552, 4.359, -4.364], [-2.515, -0.003, -4.363], [-3.773, 0.726, -3.851], [-5.036, 2.904, -3.848], [-1.258, 0.724, -3.849], [-2.518, 2.907, -3.85], [-6.294, 0.73, -3.852], [-7.553, 2.907, -3.848], [-3.777, 0.727, -2.313], [-5.036, 2.907, -2.313], [-1.259, 0.727, -2.313], [-2.518, 2.907, -2.313], [-6.294, 0.727, -2.313], [-7.553, 2.907, -2.313], [-2.518, 1.454, -1.799], [-3.777, 3.634, -1.799], [0.0, 1.454, -1.799], [-1.259, 3.634, -1.799], [-5.036, 1.454, -1.799], [-6.294, 3.634, -1.799], [-2.518, 1.454, -0.257], [-3.777, 3.634, -0.257], [0.0, 1.454, -0.257], [-1.259, 3.634, -0.257], [-5.036, 1.454, -0.257], [-6.294, 3.634, -0.257], [-1.259, 2.18, 0.257], [-2.518, 4.361, 0.257], [-6.294, 2.18, 0.257], [0.0, 4.361, 0.257], [-3.777, 2.18, 0.257], [-5.036, 4.361, 0.257], [-1.259, 2.18, 1.799], [-2.518, 4.361, 1.799], [-6.294, 2.18, 1.799], [0.0, 4.361, 1.799], [-3.777, 2.18, 1.799], [-5.036, 4.361, 1.799], [0.0, 2.907, 2.313], [-1.259, 0.727, 2.313], [-5.036, 2.907, 2.313], [-6.294, 0.727, 2.313], [-2.518, 2.907, 2.313], [-3.777, 0.727, 2.313], [0.002, 2.908, 3.85], [-1.258, 0.728, 3.848], [-5.032, 2.912, 3.852], [-6.295, 0.727, 3.849], [-2.514, 2.909, 3.849], [-3.777, 0.726, 3.849], [-3.773, 3.634, 4.364], [-5.035, 1.455, 4.359], [-6.292, 3.636, 4.364], [-7.553, 1.453, 4.363], [-2.518, 1.454, 4.361], [-1.255, 3.634, 4.364], [-3.778, 3.634, 5.903], [-1.261, 3.633, 5.904], [-5.037, 1.452, 5.902], [-6.296, 3.635, 5.905], [-2.52, 1.456, 5.902], [-7.553, 1.455, 5.902], [-1.259, 2.18, 6.419], [-6.294, 2.182, 6.416], [-5.036, 4.361, 6.414], [-7.556, 4.362, 6.414], [-3.779, 2.181, 6.418], [-2.519, 0.002, 6.413], [-6.295, 2.18, 7.961], [-7.56, 4.362, 7.961], [-5.036, -0.002, 7.961], [-1.26, 2.178, 7.962], [-2.516, 0.0, 7.958], [-3.78, 2.178, 7.962], [-6.297, 0.726, 8.438], [-7.554, 2.908, 8.451], [-2.52, 2.907, 8.436], [-3.776, 0.722, 8.453], [-5.037, 2.906, 8.462], [-1.262, 0.727, 8.463], [-6.294, 0.73, 9.839], [-0.006, 2.902, 9.83], [-5.038, 2.913, 9.845], [-3.776, 0.725, 9.833], [-2.513, 2.91, 9.833], [-1.268, 0.721, 9.844], [-6.297, 0.73, 12.379], [-2.52, 2.911, 12.377], [-7.555, 2.91, 13.198], [-3.778, 0.73, 13.198], [-5.039, 2.911, 14.087], [-1.263, 0.731, 14.087], [-7.558, 2.912, 15.763], [-3.782, 0.732, 15.763], [-5.039, 2.912, 16.85], [-1.263, 0.732, 16.85], [-6.299, 0.732, 17.604], [-2.523, 2.912, 17.604], [-7.556, 2.913, 18.368], [-3.78, 0.732, 18.368], [-5.042, 2.912, 19.463], [-1.265, 0.732, 19.463], [-7.559, 2.914, 21.018], [-3.783, 0.733, 21.018], [-5.04, 2.914, 22.113], [-1.264, 0.733, 22.113], [-6.3, 0.733, 22.875], [-2.523, 2.914, 22.875], [-7.556, 2.914, 23.633], [-3.78, 0.734, 23.633], [-5.042, 2.914, 24.719], [-1.266, 0.733, 24.719]]}, "structure_relaxed_in_r2scan": {"lattice_angstrom": [[0.0, 4.361, 0.0], [-7.553, 0.0, 0.0], [1.261, 0.711, 44.342]], "species": ["In", "In", "Ni", "Ni", "In", "In", "F", "F", "F", "F", "F", "F", "C", "C", "C", "C", "C", "C", "C", "C", "C", "C", "C", "C", "C", "C", "C", "C", "C", "C", "C", "C", "C", "C", "C", "C", "C", "C", "C", "C", "C", "C", "C", "C", "C", "C", "C", "C", "C", "C", "C", "C", "C", "C", "C", "C", "C", "C", "C", "C", "C", "C", "C", "C", "C", "C", "C", "C", "C", "C", "C", "C", "C", "C", "C", "C", "C", "C", "C", "C", "C", "C", "C", "C", "C", "C", "C", "C", "C", "C", "C", "C", "C", "C", "C", "C", "C", "C", "C", "C", "C", "C", "C", "C", "C", "C", "C", "C", "C", "C", "C", "C", "C", "C", "C", "C", "C", "C", "C", "C", "C", "C", "C", "C", "C", "C", "C", "C", "C", "C", "C", "C", "F", "F", "F", "F", "F", "F", "In", "In", "Ni", "Ni", "In", "In", "In", "In", "Ni", "Ni", "In", "In", "Ni", "Ni", "In", "In", "In", "In", "Ni", "Ni", "In", "In", "Ni", "Ni", "In", "In"], "cartesian_positions_angstrom": [[-5.025, 0.02, -17.173], [-1.248, 2.2, -17.174], [-2.499, 0.02, -16.25], [-6.276, 2.2, -16.25], [-3.768, 2.2, -15.307], [-7.545, 0.02, -15.307], [-2.515, 0.002, -11.883], [-1.264, 2.184, -11.886], [-3.772, 2.18, -11.883], [-7.553, 4.356, -11.882], [-5.04, -0.003, -11.884], [-6.293, 2.188, -11.884], [-2.518, 0.002, -10.524], [-1.26, 2.181, -10.526], [-5.037, -0.0, -10.525], [-6.294, 2.182, -10.524], [0.0, -0.0, -10.52], [-3.775, 2.18, -10.521], [-5.035, 2.908, -10.021], [-2.517, 2.91, -10.021], [-0.001, 2.906, -10.022], [-3.778, 0.726, -10.02], [-6.294, 0.729, -10.021], [-1.259, 0.728, -10.021], [-6.294, 0.727, -8.476], [-3.776, 0.727, -8.475], [-5.036, 2.908, -8.476], [-2.518, 2.907, -8.476], [-1.258, 0.727, -8.476], [-7.554, 2.907, -8.477], [-5.035, 1.454, -7.962], [-7.553, 1.454, -7.962], [-3.777, 3.634, -7.962], [-1.259, 3.634, -7.961], [-2.517, 1.454, -7.96], [-6.295, 3.634, -7.961], [-5.035, 1.453, -6.422], [-3.776, 3.634, -6.422], [0.0, 1.453, -6.422], [-1.259, 3.633, -6.421], [-6.294, 3.634, -6.421], [-2.517, 1.453, -6.42], [-5.035, -0.0, -5.907], [-3.776, 2.181, -5.908], [-7.554, 4.36, -5.908], [-1.258, 2.18, -5.907], [-2.518, 4.36, -5.907], [-6.294, 2.18, -5.908], [-5.035, 4.361, -4.367], [-1.259, 2.18, -4.367], [-3.776, 2.18, -4.367], [-6.294, 2.18, -4.368], [-7.553, 4.361, -4.368], [-2.517, -0.0, -4.367], [-3.776, 0.726, -3.853], [-5.035, 2.907, -3.854], [-1.258, 0.726, -3.853], [-2.518, 2.907, -3.854], [-6.295, 0.726, -3.854], [-7.553, 2.907, -3.854], [-3.777, 0.727, -2.313], [-5.036, 2.907, -2.313], [-1.259, 0.727, -2.313], [-2.518, 2.907, -2.313], [-6.294, 0.727, -2.313], [-7.553, 2.907, -2.313], [-2.518, 1.454, -1.799], [-3.777, 3.634, -1.799], [0.0, 1.454, -1.799], [-1.259, 3.634, -1.799], [-5.036, 1.454, -1.799], [-6.294, 3.634, -1.799], [-2.518, 1.454, -0.257], [-3.777, 3.634, -0.257], [0.0, 1.454, -0.257], [-1.259, 3.634, -0.257], [-5.036, 1.454, -0.257], [-6.294, 3.634, -0.257], [-1.259, 2.18, 0.257], [-2.518, 4.361, 0.257], [-6.294, 2.18, 0.257], [0.0, 4.361, 0.257], [-3.777, 2.18, 0.257], [-5.036, 4.361, 0.257], [-1.259, 2.18, 1.799], [-2.518, 4.361, 1.799], [-6.294, 2.18, 1.799], [0.0, 4.361, 1.799], [-3.777, 2.18, 1.799], [-5.036, 4.361, 1.799], [0.0, 2.907, 2.313], [-1.259, 0.727, 2.313], [-5.036, 2.907, 2.313], [-6.294, 0.727, 2.313], [-2.518, 2.907, 2.313], [-3.777, 0.727, 2.313], [-0.001, 2.907, 3.854], [-1.26, 0.727, 3.853], [-5.035, 2.907, 3.854], [-6.294, 0.726, 3.854], [-2.518, 2.907, 3.852], [-3.776, 0.726, 3.853], [-3.776, 3.634, 4.368], [-5.035, 1.453, 4.368], [-6.294, 3.634, 4.368], [-7.554, 1.453, 4.368], [-2.519, 1.454, 4.368], [-1.26, 3.634, 4.367], [-3.776, 3.633, 5.908], [-1.26, 3.634, 5.907], [-5.036, 1.453, 5.908], [-6.294, 3.633, 5.909], [-2.518, 1.454, 5.907], [-7.554, 1.453, 5.908], [-1.259, 2.18, 6.422], [-6.294, 2.179, 6.423], [-5.035, 4.36, 6.422], [-7.554, 4.36, 6.421], [-3.777, 2.18, 6.422], [-2.518, 0.001, 6.421], [-6.295, 2.181, 7.969], [-7.554, 4.362, 7.967], [-5.036, -0.003, 7.968], [-1.26, 2.18, 7.969], [-2.52, 0.0, 7.967], [-3.777, 2.179, 7.968], [-6.294, 0.726, 8.464], [-7.554, 2.908, 8.47], [-2.519, 2.907, 8.465], [-3.779, 0.726, 8.472], [-5.036, 2.905, 8.474], [-1.261, 0.726, 8.47], [-6.291, 0.731, 9.83], [-0.002, 2.903, 9.831], [-5.035, 2.898, 9.833], [-3.779, 0.732, 9.833], [-2.518, 2.904, 9.831], [-1.262, 0.731, 9.83], [-6.332, 0.731, 12.97], [-2.554, 2.911, 12.968], [-7.594, 2.911, 13.869], [-3.817, 0.731, 13.869], [-5.076, 2.911, 14.8], [-1.3, 0.731, 14.8], [-7.589, 2.911, 16.448], [-3.813, 0.731, 16.448], [-5.079, 2.911, 17.565], [-1.303, 0.731, 17.565], [-6.324, 0.731, 18.292], [-2.547, 2.911, 18.292], [-7.557, 2.911, 19.071], [-3.781, 0.731, 19.071], [-5.039, 2.911, 20.187], [-1.262, 0.731, 20.187], [-7.572, 2.911, 21.755], [-3.795, 0.731, 21.755], [-5.057, 2.911, 22.873], [-1.281, 0.731, 22.873], [-6.293, 0.731, 23.653], [-2.516, 2.911, 23.653], [-7.542, 2.911, 24.373], [-3.765, 0.731, 24.373], [-5.027, 2.911, 25.506], [-1.25, 0.731, 25.505]]}}, {"contact_face": "(01-11)", "contact_strains_percent": [-0.6, -3.3], "area_angstrom2": 27.4, "formula": "C100F10In13Ni8", "electron_barrier_eV": 0.85, "hole_barrier_eV": 4.44, "interface_energy_J_per_m2": -4.66, "rough_electron_barriers_at_the_semiconductors_upper_and_lower_faces_from_the_field_in_its_middle_eV": [0.76, 0.95], "k_mesh": [6, 4, 1], "largest_force_eV_per_angstrom": 0.196, "relaxation_settled": true, "thickest_mixed_layer_angstrom": 0.0, "contact_atoms": 21, "contact_atoms_over_3.6_angstrom_from_the_semiconductors": 21, "structure_from_the_learned_potential": {"lattice_angstrom": [[0.0, 4.361, 0.0], [-6.294, -2.18, 0.0], [0.131, -0.803, 38.925]], "species": ["Ni", "In", "Ni", "In", "In", "F", "F", "F", "F", "F", "C", "C", "C", "C", "C", "C", "C", "C", "C", "C", "C", "C", "C", "C", "C", "C", "C", "C", "C", "C", "C", "C", "C", "C", "C", "C", "C", "C", "C", "C", "C", "C", "C", "C", "C", "C", "C", "C", "C", "C", "C", "C", "C", "C", "C", "C", "C", "C", "C", "C", "C", "C", "C", "C", "C", "C", "C", "C", "C", "C", "C", "C", "C", "C", "C", "C", "C", "C", "C", "C", "C", "C", "C", "C", "C", "C", "C", "C", "C", "C", "C", "C", "C", "C", "C", "C", "C", "C", "C", "C", "C", "C", "C", "C", "C", "C", "C", "C", "C", "C", "F", "F", "F", "F", "F", "In", "Ni", "In", "Ni", "In", "In", "Ni", "In", "Ni", "In", "In", "Ni", "In", "Ni", "In", "In"], "cartesian_positions_angstrom": [[-0.637, 2.228, -14.938], [-1.988, 0.045, -14.355], [-3.21, 2.226, -13.757], [-4.707, 0.058, -13.102], [-1.22, 2.225, -12.169], [-1.258, 0.718, -9.844], [-5.043, -1.448, -9.842], [-3.784, 0.725, -9.842], [-6.283, 0.742, -9.838], [-2.536, 2.92, -9.844], [-3.778, 0.727, -8.464], [-5.037, -1.453, -8.463], [-1.258, 0.725, -8.45], [0.002, 2.907, -8.45], [-2.52, 2.909, -8.455], [0.001, 1.454, -7.961], [-2.519, 1.453, -7.964], [-3.78, -0.724, -7.964], [-5.033, 1.454, -7.962], [-1.259, 3.631, -7.964], [-1.261, 3.635, -6.42], [-6.296, -0.725, -6.418], [-3.781, -0.729, -6.42], [-5.036, 1.454, -6.419], [-2.521, 1.453, -6.419], [-2.52, -0.001, -5.907], [-3.779, 2.179, -5.906], [-1.262, 2.181, -5.904], [-5.037, 0.001, -5.902], [-0.001, 0.001, -5.906], [-3.777, 2.185, -4.364], [-2.519, -0.0, -4.364], [-1.261, 2.179, -4.36], [-6.297, -2.183, -4.361], [-5.038, 0.001, -4.363], [-5.038, -1.451, -3.849], [-2.518, 2.91, -3.845], [-3.78, 0.727, -3.851], [-0.002, 2.906, -3.849], [-1.261, 0.724, -3.848], [-5.036, -1.454, -2.313], [-2.518, 2.907, -2.313], [-3.777, 0.727, -2.313], [0.0, 2.907, -2.313], [-1.259, 0.727, -2.313], [-3.777, -0.727, -1.799], [-1.259, 3.634, -1.799], [-2.518, 1.454, -1.799], [-5.036, 1.454, -1.799], [0.0, 1.454, -1.799], [-3.777, -0.727, -0.257], [-1.259, 3.634, -0.257], [-2.518, 1.454, -0.257], [-5.036, 1.454, -0.257], [0.0, 1.454, -0.257], [-2.518, 0.0, 0.257], [0.0, 4.361, 0.257], [-1.259, 2.18, 0.257], [-3.777, 2.18, 0.257], [-5.036, 0.0, 0.257], [-2.518, 0.0, 1.799], [0.0, 4.361, 1.799], [-1.259, 2.18, 1.799], [-3.777, 2.18, 1.799], [-5.036, 0.0, 1.799], [-1.259, 0.727, 2.313], [-5.036, -1.454, 2.313], [0.0, 2.907, 2.313], [-2.518, 2.907, 2.313], [-3.777, 0.727, 2.313], [-1.261, 0.726, 3.849], [-5.038, -1.456, 3.849], [-0.003, 2.907, 3.848], [-2.521, 2.908, 3.849], [-3.78, 0.726, 3.85], [-5.039, 1.452, 4.361], [-0.002, 1.453, 4.358], [-3.78, -0.728, 4.36], [-2.52, 1.453, 4.358], [-1.262, 3.633, 4.359], [-5.038, 1.456, 5.901], [-6.298, -0.725, 5.897], [-2.519, 1.455, 5.897], [-3.781, -0.726, 5.898], [-1.261, 3.636, 5.899], [-1.262, 2.182, 6.41], [-5.039, 0.001, 6.412], [-3.778, 2.182, 6.41], [-2.521, 0.001, 6.408], [-6.297, 2.184, 6.412], [-1.264, 2.183, 7.95], [-3.781, 2.18, 7.949], [-5.043, 0.002, 7.951], [-2.523, 0.003, 7.947], [-6.3, 2.184, 7.951], [-2.524, 2.91, 8.466], [-3.783, 0.727, 8.463], [-5.039, -1.451, 8.463], [-1.264, 0.729, 8.462], [-6.301, 0.73, 8.462], [-2.52, 2.911, 10.013], [-3.784, 0.732, 10.012], [-6.3, 0.732, 10.01], [-5.041, -1.447, 10.011], [-1.264, 0.731, 10.007], [-5.043, 1.459, 10.488], [-6.301, -0.723, 10.505], [-1.263, 3.641, 10.502], [-2.522, 1.458, 10.508], [-3.779, -0.723, 10.507], [-1.258, 3.64, 11.885], [-2.517, 1.462, 11.89], [-3.785, -0.723, 11.889], [-6.295, -0.724, 11.893], [-5.04, 1.45, 11.888], [-5.166, 1.42, 14.376], [-0.39, 1.421, 14.842], [-1.807, 3.601, 14.903], [-2.923, 1.421, 15.805], [-4.506, -0.76, 16.231], [-0.905, 1.422, 17.388], [-2.458, -0.757, 17.765], [-3.787, 1.423, 18.343], [-5.1, -0.757, 18.961], [-0.383, 3.604, 19.33], [-3.025, -0.755, 20.484], [-4.622, 1.426, 20.869], [-5.9, -0.755, 21.51], [-0.934, 3.606, 22.062], [-2.556, 1.424, 22.431], [-5.22, 1.429, 23.736]]}, "structure_relaxed_in_r2scan": {"lattice_angstrom": [[0.0, 4.361, 0.0], [-6.294, -2.18, 0.0], [0.146, -0.877, 40.389]], "species": ["Ni", "In", "Ni", "In", "In", "F", "F", "F", "F", "F", "C", "C", "C", "C", "C", "C", "C", "C", "C", "C", "C", "C", "C", "C", "C", "C", "C", "C", "C", "C", "C", "C", "C", "C", "C", "C", "C", "C", "C", "C", "C", "C", "C", "C", "C", "C", "C", "C", "C", "C", "C", "C", "C", "C", "C", "C", "C", "C", "C", "C", "C", "C", "C", "C", "C", "C", "C", "C", "C", "C", "C", "C", "C", "C", "C", "C", "C", "C", "C", "C", "C", "C", "C", "C", "C", "C", "C", "C", "C", "C", "C", "C", "C", "C", "C", "C", "C", "C", "C", "C", "C", "C", "C", "C", "C", "C", "C", "C", "C", "C", "F", "F", "F", "F", "F", "In", "Ni", "In", "Ni", "In", "In", "Ni", "In", "Ni", "In", "In", "Ni", "In", "Ni", "In", "In"], "cartesian_positions_angstrom": [[-0.653, 2.271, -15.864], [-1.997, 0.087, -15.324], [-3.217, 2.273, -14.689], [-4.687, 0.09, -14.042], [-1.176, 2.237, -13.136], [-1.256, 0.733, -9.832], [-5.037, -1.454, -9.83], [-3.774, 0.73, -9.832], [-6.297, 0.725, -9.825], [-2.525, 2.904, -9.831], [-3.775, 0.726, -8.475], [-5.038, -1.458, -8.473], [-1.259, 0.728, -8.473], [-0.005, 2.908, -8.468], [-2.518, 2.908, -8.472], [0.0, 1.454, -7.97], [-2.518, 1.454, -7.968], [-3.779, -0.727, -7.971], [-5.036, 1.449, -7.969], [-1.262, 3.637, -7.965], [-1.26, 3.633, -6.419], [-6.294, -0.726, -6.424], [-3.779, -0.728, -6.424], [-5.037, 1.456, -6.422], [-2.517, 1.453, -6.421], [-2.519, -0.001, -5.908], [-3.776, 2.179, -5.909], [-1.258, 2.18, -5.907], [-5.036, 0.002, -5.91], [-0.002, 0.002, -5.907], [-3.779, 2.18, -4.369], [-2.518, -0.001, -4.368], [-1.259, 2.181, -4.367], [-6.294, -2.181, -4.367], [-5.035, 0.002, -4.369], [-5.035, -1.451, -3.853], [-2.52, 2.907, -3.855], [-3.775, 0.726, -3.854], [0.001, 2.906, -3.854], [-1.259, 0.726, -3.854], [-5.036, -1.454, -2.313], [-2.518, 2.907, -2.313], [-3.777, 0.727, -2.313], [0.0, 2.907, -2.313], [-1.259, 0.727, -2.313], [-3.777, -0.727, -1.799], [-1.259, 3.634, -1.799], [-2.518, 1.454, -1.799], [-5.036, 1.454, -1.799], [0.0, 1.454, -1.799], [-3.777, -0.727, -0.257], [-1.259, 3.634, -0.257], [-2.518, 1.454, -0.257], [-5.036, 1.454, -0.257], [0.0, 1.454, -0.257], [-2.518, 0.0, 0.257], [0.0, 4.361, 0.257], [-1.259, 2.18, 0.257], [-3.777, 2.18, 0.257], [-5.036, 0.0, 0.257], [-2.518, 0.0, 1.799], [0.0, 4.361, 1.799], [-1.259, 2.18, 1.799], [-3.777, 2.18, 1.799], [-5.036, 0.0, 1.799], [-1.259, 0.727, 2.313], [-5.036, -1.454, 2.313], [0.0, 2.907, 2.313], [-2.518, 2.907, 2.313], [-3.777, 0.727, 2.313], [-1.257, 0.727, 3.852], [-5.035, -1.454, 3.853], [0.0, 2.908, 3.852], [-2.518, 2.907, 3.852], [-3.777, 0.727, 3.853], [-5.035, 1.453, 4.368], [0.001, 1.454, 4.366], [-3.776, -0.727, 4.365], [-2.516, 1.453, 4.365], [-1.259, 3.634, 4.364], [-5.035, 1.455, 5.908], [-6.293, -0.728, 5.905], [-2.516, 1.454, 5.904], [-3.776, -0.728, 5.904], [-1.259, 3.633, 5.904], [-1.257, 2.181, 6.418], [-5.034, 0.0, 6.417], [-3.774, 2.18, 6.418], [-2.517, 0.0, 6.418], [-6.295, 2.18, 6.418], [-1.257, 2.18, 7.959], [-3.774, 2.181, 7.958], [-5.034, -0.002, 7.956], [-2.517, 0.002, 7.959], [-6.294, 2.18, 7.958], [-2.516, 2.908, 8.472], [-3.777, 0.727, 8.472], [-5.034, -1.454, 8.47], [-1.257, 0.726, 8.472], [-6.291, 0.726, 8.47], [-2.514, 2.906, 10.017], [-3.777, 0.727, 10.018], [-6.294, 0.726, 10.017], [-5.033, -1.453, 10.017], [-1.258, 0.728, 10.018], [-5.036, 1.454, 10.515], [-6.292, -0.728, 10.519], [-1.258, 3.636, 10.518], [-2.517, 1.454, 10.519], [-3.772, -0.727, 10.52], [-1.257, 3.641, 11.88], [-2.518, 1.445, 11.879], [-3.769, -0.722, 11.882], [-6.292, -0.73, 11.88], [-5.032, 1.453, 11.88], [-5.244, 1.444, 14.926], [-0.472, 1.435, 15.342], [-1.863, 3.617, 15.454], [-2.99, 1.437, 16.32], [-4.566, -0.738, 16.731], [-0.938, 1.422, 17.887], [-2.506, -0.755, 18.253], [-3.824, 1.426, 18.84], [-5.134, -0.749, 19.51], [-0.42, 3.61, 19.839], [-3.051, -0.769, 21.002], [-4.647, 1.407, 21.373], [-5.929, -0.767, 22.04], [-0.943, 3.6, 22.54], [-2.581, 1.414, 22.979], [-5.242, 1.397, 24.29]]}}], "notes_on_the_results": {"notes": ["the relaxation of cell 1 stopped before it had settled, so those values aren't a fully relaxed interface's", "the search could add or remove atoms at the chemical potentials given, as if from a reservoir, and the interface energy includes what that gained; had the two crystals been their only source, with pure elements left over, the same cells would give −4.58 J/m², or less if those elements reacted in turn"]}, "run_times": ["structure search with the learned potential PET-MAD, 4 runs (105 to 164 atoms): 618 to 1,530 s each on 16 vCPUs (AMD EPYC, Intel Xeon).", "r²SCAN relaxation in our DFT code, 3 runs (105 to 164 atoms): 426 to 1,498 s each on 16 vCPUs (Intel Xeon).", "r²SCAN single point in our DFT code, 3 runs (105 to 164 atoms): 190 to 563 s each on 16 vCPUs (AMD EPYC)."]}